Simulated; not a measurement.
{"formula": "CsUZrTe5", "space_group": "Pmma", "property": "band gap", "method": {"name": "HSE06, without phonons or spin–orbit coupling", "program": "dft", "known_error": "In our tests HSE06 left no gap in two magnets that are measured to have one of about 1 eV or more."}, "notes": ["The calculation keeps the crystal's symmetry, so it could miss a gap that needs orbitals or charges to order, or atoms to pair.", "The remaining notes are on the crystal's structure and ground state.", "A partly filled 5f shell has several states in r²SCAN, and a calculation can end in one that is up to 0.1 eV per atom above the lowest, with another gap and another ranking of the magnetic orders. In our tests, r²SCAN's volumes for metals with moments on uranium ran from 4% too small to 7% too large.", "DFT can miss strong correlation in the 5f bands of uranium, so the real states at the Fermi level may be quite different.", "r²SCAN+rVV10 can give a metal moments that are too large, or that the real one lacks, and can choose the wrong order."], "caution": "Some of these results are doubtful; see the notes after them.", "values": {"band_gap_eV": 0.0}, "structure": {"cell": {"a": 6.299, "b": 8.374, "c": 10.61}, "sites": [["Cs", "2e", 0.25, 0, 0.2127], ["U", "2f", 0.25, 0.5, 0.6621], ["Zr", "2b", 0, 0.5, 0], ["Te", "2f", 0.25, 0.5, 0.2284], ["Te", "4h", 0, 0.2468, 0.5], ["Te", "4k", 0.25, 0.2492, 0.8804]], "relaxed_in": "r²SCAN+rVV10", "starting_structure": "a measured one from the Crystallography Open Database"}, "ground_state": {"method": "r²SCAN+rVV10", "program": "dft", "energy_above_hull_meV_per_atom": 0, "band_gap_eV": 0.0, "band_gap_with_spin_orbit_eV": 0.0, "magnetic_order": "antiferromagnetic", "kind_of_order_is_decided_in_this_method": false}, "notes_on_the_results": {"notes": ["HSE06's state is the lower of two that were found with the d or f orbitals filled differently, by 13 meV per atom.", "The remaining notes are on the crystal's structure and ground state.", "The ground state's moments on uranium are the spins alone, without the orbital moments that spin–orbit coupling brings. The real moments on uranium, and their order, may be quite different, and in many such metals they vanish.", "The magnetic order is undecided, since the lowest states are too close to rank with confidence."]}, "run_times": {"this_property": ["HSE06 single point with band energies, 3 runs (32 atoms, 4 k-points, bands at 12 k-points, spin-polarised): 42 to 44 min each on 32 vCPUs (AMD EPYC), summing to 2.1 h.", "PBEsol+U single point, 3 runs (32 atoms, 4 k-points, spin-polarised): 96 s to 4.1 min each on 4 vCPUs (AMD EPYC), summing to 7.9 min.", "PBEsol+U search for the lowest filling of the orbitals (32 atoms, 4 k-points, spin-polarised, light settings): 4.2 min on 4 vCPUs (AMD EPYC).", "Together these used 69 vCPU-hours."]}}